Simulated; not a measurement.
{"formula": "HfZrZn17", "space_group": "R3m", "property": "relaxed structure and formation energy", "method": {"name": "r²SCAN", "program": "dft", "known_error": "On alloys and other crystals with few anions or none in our tests, it missed measured formation enthalpies by 0.05 eV per atom and volumes by 1.5% on average. Its competing phases and elements may have used any of our builds. Put on one zero, their energies agreed within 0.13 meV per atom in nine of ten, but about one magnetic run in fifty ended in another state."}, "notes": ["A learned potential took the relaxation's first steps, and DFT finished it. No distortion of lower symmetry was looked for, except any that an order of spins or orbitals brings, so the crystal may be unstable against one.", "The values with spin–orbit coupling rest on a further run, with no atom moved. All the others leave it out.", "The hull is built from a list of measured and predicted phases of these elements, in the same method. Most of those were relaxed by a learned potential and then loosely by DFT, which in a few left the potential's cell as it was.", "In our tests the cohesive energies of 22 transition metals missed by 0.4 eV per atom on average, and a compound carries its elements' errors in proportion.", "The states at the Fermi level are averaged over about 0.1 eV.", "A label such as Zn1 counts that element's sites, in the structure's order.", "The formation energy is relative to hcp Hf, ω-Zr (lower in r²SCAN than its usual form) and hcp Zn.", "Our list of phases has no other structure of this formula, so none was compared."], "structure": {"cell": {"a": 8.693, "c": 12.743}, "sites": [["Hf", "3a", 0, 0, -0.0001], ["Zr", "3a", 0, 0, 0.3319], ["Zn", "3a", 0, 0, 0.566], ["Zn", "3a", 0, 0, 0.7679], ["Zn", "9b", 0.1598, 0.8402, 0.1508], ["Zn", "9b", 0.1658, 0.8342, 0.4988], ["Zn", "9b", 0.1718, 0.8282, 0.8485], ["Zn", "18c", 0.0009, 0.3034, 0.666]], "relaxed_in": "r²SCAN", "before_relaxation": {"source": "a calculated one from the Alexandria database", "space_group": "R3m", "cell": {"a": 8.818, "c": 12.912}, "sites": [["Hf", "3a", 0, 0, 0], ["Zr", "3a", 0, 0, 0.3316], ["Zn", "3a", 0, 0, 0.5659], ["Zn", "3a", 0, 0, 0.7685], ["Zn", "9b", 0.1578, 0.8422, 0.15], ["Zn", "9b", 0.1649, 0.8351, 0.4986], ["Zn", "9b", 0.1711, 0.8289, 0.8503], ["Zn", "18c", 0.001, 0.3037, 0.6662]]}}, "values": {"formation_energy_eV_per_atom": -0.158, "energy_above_hull_meV_per_atom": 11, "cohesive_energy_eV_per_atom": 2.11, "band_gap_eV": 0.0, "states_at_fermi_level_per_eV_per_atom": 0.22, "unenhanced_sommerfeld_coefficient_mJ_per_K2_per_mol_of_atoms": 0.52, "density_g_per_cm3": 8.25, "volume_Å3_per_atom": 14.63, "magnetic_order": "none", "formation_energy_with_spin_orbit_eV_per_atom": -0.157, "band_gap_with_spin_orbit_eV": 0.0, "states_at_fermi_level_with_spin_orbit_per_eV_per_atom": 0.22, "dimensions_of_bonding": 3, "is_polar": true, "nearest_neighbours_Å": {"Zn–Zn": 2.45, "Hf–Zn": 2.96, "Zr–Zn": 2.98}, "neighbours": {"Hf": "19 Zn at 2.96 to 3.36 Å", "Zr": "19 Zn at 2.98 to 3.33 Å", "Zn1": "13 Zn at 2.57 to 2.93 Å and 1 Zr at 2.98 Å", "Zn2": "13 Zn at 2.57 to 2.94 Å and 1 Hf at 2.96 Å", "Zn3": "9 Zn at 2.45 to 2.81 Å, 1 Hf at 3.08 Å and 2 Zr at 3.25 and 3.33 Å [distorted icosahedron]", "Zn4": "10 Zn at 2.51 to 2.65 Å, 1 Zr at 3.28 Å and 1 Hf at 3.31 Å [icosahedron]", "Zn5": "9 Zn at 2.45 to 2.78 Å, 1 Zr at 3.09 Å and 2 Hf at 3.23 and 3.36 Å", "Zn6": "10 Zn at 2.51 to 2.94 Å, 1 Hf at 3.03 Å and 1 Zr at 3.04 Å"}, "lowest_mixture_of_other_formulas": [{"formula": "Hf5Zn39", "space_group": "C2/m", "share_of_atoms": 0.463, "formation_energy_eV_per_atom": -0.155, "structure_is_by_analogy": true}, {"formula": "Zr5Zn39", "space_group": "C2/m", "share_of_atoms": 0.309, "formation_energy_eV_per_atom": -0.203, "structure_is_from": "the Materials Project"}, {"formula": "ZrZn12", "space_group": "I4/mmm", "share_of_atoms": 0.228, "formation_energy_eV_per_atom": -0.151, "structure_is_from": "Alexandria"}], "energy_above_that_mixture_meV_per_atom": 11}, "notes_on_the_results": {"notes": ["No lower state came from starting with parallel or opposed spins."]}, "run_times": {"relaxation_and_ground_state": ["The learned potential PET-MAD, first guess at the structure, which DFT may not use (19 atoms): 16 s on 4 vCPUs (Intel Xeon).", "r²SCAN single point, 6 runs (19 atoms): from 25 s (112 k-points, light settings) to 48 s (112 k-points, spin-polarised, light settings) on 4 vCPUs (AMD EPYC), summing to 3.5 min.", "r²SCAN single point, 3 runs: from 17 s (19 atoms, 400 k-points) to 60 s (38 atoms, 64 k-points, spin-polarised, light settings) on 16 vCPUs, summing to 1.9 min.", "r²SCAN relaxation, 2 runs (19 atoms): 27 s (175 k-points, 5 steps) and 30 s (400 k-points, 4 steps) on 16 vCPUs (AMD EPYC).", "r²SCAN single point with band energies (19 atoms, 175 k-points, bands at 98 k-points): 35 s on 16 vCPUs (AMD EPYC).", "r²SCAN single point with density of states (19 atoms, 80 k-points, 640-point k-mesh for the density of states): 20 s on 16 vCPUs (AMD EPYC).", "r²SCAN+SOC single point with density of states (19 atoms, 80 k-points, 640-point k-mesh for the density of states): 71 s on 16 vCPUs (AMD EPYC).", "Together these used 94 vCPU-minutes."]}}